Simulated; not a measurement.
{"formula": "Ag5Br4Cl2", "space_group": "C2/m", "property": "plasma frequency and Fermi velocity", "method": {"name": "r²SCAN+rVV10", "program": "The DFT code and BoltzTraP2 26.3.1", "known_error": "In our tests on 28 metals, its plasma frequencies missed the measured ones by 13% in the median and were mostly too high, most of all in the magnets Fe and FeSn, at 1.7 and 2.6 times the measured."}, "notes": ["BoltzTraP2 interpolated the bands from 598 irreducible k-points. The sums over the Fermi surface are at 300 K, without spin–orbit coupling. The plasma frequency is Drude's, unscreened. All electrons are taken to have one mean free path λ, which isn't calculated. Correlations that make electrons heavier are left out."], "caution": "The crystal's structure or ground state is in some doubt; see the notes after the results.", "values": {"plasma_frequency_eV": 1.28, "rms_fermi_velocity_1e5_m_per_s": 1.59, "resistivity_times_mean_free_path_1e-16_ohm_m2": 52.3, "lowest_plasma_frequency_eV": 0.68, "highest_plasma_frequency_eV": 1.82, "resistivity_times_mean_free_path_along_best_axis_1e-16_ohm_m2": 27.1, "resistivity_times_mean_free_path_along_worst_axis_1e-16_ohm_m2": 171}, "structure": {"cell": {"a": 7.201, "b": 3.965, "c": 19.322, "beta": 88.59}, "sites": [["Ag", "2a", 0, 0, 0], ["Ag", "4i", 0.1655, 0, 0.6392], ["Ag", "4i", 0.2972, 0, 0.1563], ["Br", "4i", 0.0478, 0, 0.7684], ["Br", "4i", 0.169, 0, 0.4233], ["Cl", "4i", 0.3435, 0, 0.9256]], "relaxed_in": "r²SCAN+rVV10", "starting_structure": "a calculated one from the Alexandria database"}, "ground_state": {"method": "r²SCAN+rVV10", "program": "dft", "energy_above_hull_meV_per_atom": 52, "magnetic_order": "none"}, "notes_on_the_results": {"notes": ["The plasma frequency is 1.82 eV along b, 1.06 at 7° from a and 0.68 at 7° from the normal to the ab plane, with a root mean square of 1.28. On their own k-mesh, these sums have 0.63 states per eV and atom at the Fermi level.", "The resistivity times λ is 27.1 × 10⁻¹⁶ Ω m² along b, 68.8 at 6° from a and 171 at 6° from the normal to the ab plane, with a harmonic mean of 52.3.", "The remaining notes are on the crystal's structure and ground state.", "The crystal's relaxation moved far from the starting structure.", "By the formula's charges, there are holes on its Ag or its anions, which r²SCAN+rVV10 may spread too far. So the real crystal may have moments or a gap, as most other salts with such holes do in our calculations."]}, "run_times": {"this_property": ["r²SCAN+rVV10 single point with band energies, 5 runs (11 atoms, 160 k-points): from 13 s (bands at 82 k-points) to 41 s (bands at 598 k-points) on 16 vCPUs (Intel Xeon), summing to 2.3 min.", "BoltzTraP2, band interpolation and Boltzmann transport, 3 runs (11 atoms, 8 bands): from 2 s (82 irreducible k-points) to 4 s (598 irreducible k-points) on 4 vCPUs (AMD EPYC), summing to 8 s.", "Together these used 37 vCPU-minutes."]}}